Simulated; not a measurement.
{"formula": "Sn2TeSe3", "space_group": "Pmn2_1", "property": "Bader charges", "method": {"name": "r²SCAN+rVV10, with Bader's analysis of the density", "program": "our DFT code", "known_error": "In our tests on over 100 crystals, our DFT code's and VASP's mean charges of an element differed by 0.01 e in the median, and by about 0.3 e at most, in perchlorates, where our DFT code's match a calculation with all the electrons."}, "notes": ["Sites are numbered by element in the order of the structure's list, and are given only where an element's atoms differ by 0.05 e or more.", "A Bader charge is not an oxidation state: in a salt it's usually smaller, and in an alloy it also counts how the atoms share the space.", "Our own script averages the atoms' charges, and gives any maximum of the density on a bond between two like atoms of a non-metal or metalloid to those atoms.", "Electrons between the atoms, as in an electride, count as an atom's unless the density has a maximum there.", "The values leave out spin–orbit coupling."], "caution": "The crystal's structure or ground state is in some doubt; see the notes after the results.", "structure": {"cell": {"a": 3.911, "b": 6.745, "c": 12.654}, "sites": [["Sn", "2a", 0, 0.0813, -0.001], ["Sn", "2a", 0, 0.4138, 0.5], ["Te", "2a", 0, 0.749, 0.3566], ["Se", "2a", 0, 0.0811, 0.623], ["Se", "2a", 0, 0.4149, 0.1229], ["Se", "2a", 0, 0.751, 0.8773]], "relaxed_in": "r²SCAN+rVV10", "starting_structure": "a calculated one from the Open Quantum Materials Database"}, "values": {"mean_charges_e": {"Sn": 1.24, "Te": -0.4, "Se": -0.69}, "charges_of_unlike_sites_e": {"Sn1": 1.2, "Sn2": 1.27}, "mean_basin_volumes_Å3": {"Sn": 17.7, "Te": 36.4, "Se": 31.7}}, "ground_state": {"method": "r²SCAN+rVV10", "program": "our DFT code", "energy_above_hull_meV_per_atom": 30, "magnetic_order": "none"}, "notes_on_the_results": {"notes": ["The remaining notes are on the crystal's structure and ground state.", "The ground state's bands, in r²SCAN+rVV10, touch or overlap only slightly, and that functional can close a real gap."]}, "run_times": {"this_property": ["Our DFT code, r²SCAN+rVV10 single point with Bader charges (12 atoms, 270 k-points): 24 s on 16 vCPUs (AMD EPYC)."]}}